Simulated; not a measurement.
{"material": "amorphous Ta₆₇Ga₁₉Ba₁₄ oxide", "nominal_atomic_percent": {"Ba": 4.52, "Ga": 6.13, "O": 67.74, "Ta": 21.61}, "how_its_cells_were_made": "The learned potential PET-MAD-S 1.6 cooled 6 melts of about 101 atoms (starting temperature 3900 to 4500 K) at 85 to 99 K/ps, with its pressure corrected to DFT's, to 45% of their starting temperature, and then to 300 K in a few ps. VASP, in r²SCAN+rVV10 without spin, then relaxed each glass's atoms and volume at 0 K. Springs kept the hot anions from pairing. So fast a quench leaves more disorder than a real glass has, and the composition may really crystallise or unmix.", "cell": "Number 5 of 6. One cell's values scatter about the glass's.", "atoms_in_the_cell": {"Ba": 5, "Ga": 6, "O": 69, "Ta": 22}, "structure": {"method": "A learned potential's quench, last relaxed in r²SCAN+rVV10 by our DFT code.", "cubic_cell_side_angstrom": 11.441, "positions_angstrom": {"Ba": [[4.31, 5.11, 10.13], [4.44, 4.65, 5.99], [4.57, 2.55, 1.79], [2.0, 1.66, 8.15], [7.89, 7.34, 11.32]], "Ga": [[0.01, 2.93, 5.34], [11.21, 5.53, 1.08], [0.26, 8.85, 7.24], [6.65, 0.99, 11.18], [8.48, 2.52, 1.09], [9.22, 10.69, 0.23]], "O": [[3.13, 2.3, 5.86], [0.83, 6.87, 1.88], [10.02, 1.71, 1.96], [9.04, 7.28, 4.79], [0.56, 1.82, 4.02], [1.32, 1.31, 1.42], [10.19, 8.13, 0.36], [5.59, 0.63, 9.76], [7.07, 0.43, 3.66], [7.46, 1.61, 8.11], [10.47, 8.61, 3.04], [1.09, 4.12, 6.12], [5.95, 0.06, 1.2], [2.4, 8.46, 3.67], [3.3, 10.63, 5.18], [8.69, 1.39, 5.63], [10.98, 10.72, 0.93], [9.44, 3.02, 8.18], [5.27, 6.42, 8.05], [9.35, 3.56, 11.24], [3.02, 5.65, 3.16], [1.39, 10.17, 7.87], [0.22, 3.23, 9.86], [3.71, 0.72, 3.39], [6.71, 10.11, 7.92], [11.06, 5.34, 8.18], [7.21, 3.68, 6.12], [7.65, 5.5, 3.99], [6.53, 7.84, 5.95], [9.93, 3.86, 4.87], [10.65, 5.8, 10.8], [1.52, 7.57, 7.9], [8.48, 0.88, 11.38], [8.13, 9.87, 1.48], [2.56, 4.78, 8.29], [6.48, 7.41, 2.28], [7.84, 2.86, 2.96], [5.24, 6.51, 4.25], [7.71, 9.18, 3.93], [4.99, 9.63, 3.07], [8.18, 4.94, 9.09], [3.02, 10.3, 10.05], [11.41, 6.1, 4.29], [0.81, 4.05, 1.14], [4.28, 9.02, 7.63], [9.61, 11.3, 8.38], [5.63, 8.85, 10.96], [7.63, 7.87, 8.61], [6.7, 2.7, 0.39], [11.33, 8.78, 5.5], [1.45, 9.1, 0.19], [3.39, 10.61, 1.11], [2.25, 6.42, 5.71], [11.25, 1.63, 6.69], [6.08, 0.94, 6.01], [10.36, 8.49, 8.39], [5.1, 5.13, 1.3], [4.13, 0.38, 7.36], [9.74, 5.41, 2.17], [2.92, 2.97, 10.98], [1.31, 10.56, 2.56], [3.73, 7.71, 1.32], [5.59, 3.57, 8.41], [3.25, 7.76, 10.01], [8.67, 9.73, 10.24], [8.96, 9.75, 6.4], [5.34, 2.56, 4.34], [10.18, 11.01, 3.94], [1.15, 0.77, 10.47]], "Ta": [[3.19, 10.28, 3.35], [1.25, 5.56, 7.33], [3.91, 9.0, 11.37], [5.99, 8.03, 7.67], [4.22, 1.0, 5.3], [7.23, 2.2, 4.56], [11.26, 0.67, 2.8], [4.7, 6.49, 2.39], [7.35, 3.57, 7.98], [9.6, 5.47, 4.01], [9.51, 1.34, 7.3], [10.03, 4.4, 9.72], [7.07, 7.3, 4.16], [1.72, 6.74, 3.95], [0.01, 8.6, 1.48], [1.59, 11.0, 0.39], [9.67, 9.3, 4.7], [6.71, 10.45, 2.55], [1.18, 2.67, 11.39], [8.81, 9.46, 8.38], [5.91, 0.36, 7.95], [2.72, 9.02, 8.6]]}}, "density": {"method": "The volume that VASP's r²SCAN+rVV10 gave after the learned potential's quench.", "known_error": "It was 4% from the measured density (root mean square) in 45 oxide glasses and dense films.", "g_per_cm3": 6.86}, "thermal_conductivity": {"method": "Calculated by the harmonic theory of Allen and Feldman, in r²SCAN+rVV10 without spin, by our plane-wave PAW DFT code. That relaxed the cell's atoms again at its volume, to 0.003 eV/Å, and found its force constants by perturbation theory, at 500 eV and Γ. They were interpolated to 4×4×4 wavevectors, with the long-ranged forces of the Born charges. A mode's diffusivity sums its couplings to the others by the heat flux, and we gave that sum's delta function a Gaussian's standard deviation of 0.99 meV, which is four spacings of the lower half of the modes. The modes have Bose–Einstein statistics, and the structure is frozen at every temperature. Anharmonicity, the long free paths of sound waves, any electrons' heat and a film's interfaces are left out.", "known_error": "It usually reads low, and it failed its check on films. For about 55 bulk oxide glasses at room temperature, it gave a median 0.8 of the measured value, and 0.65 to 1.1 for eight in ten. About a quarter of those were measured as diffusivities, which we multiplied by our own heat capacities. For 19 oxide and nitride films the median was 0.8 too, but that range was 0.5 to 1.6, and it predicted the changes between one laboratory's films no better than assuming none. In–Zn and In–Ga–Zn oxides read 0.45 to 0.75, and no oxide of Hf or Zr could be checked. Other temperatures are nearly unchecked, and the cold values can be much lower still, as Si₃N₄'s was at 100 K.", "at_300_k_w_per_m_k": 0.565, "along_x_y_and_z_at_300_k_w_per_m_k": [0.544, 0.513, 0.638], "by_temperature_w_per_m_k": {"100 K": 0.327, "150 K": 0.417, "200 K": 0.481, "250 K": 0.529, "300 K": 0.565, "400 K": 0.613, "500 K": 0.641, "600 K": 0.659}}, "dielectric_response": {"method": "Perturbation theory in r²SCAN+rVV10 by our DFT code, on a shifted 2×2×2 mesh, with the ions' part from the harmonic modes at Γ. One soft mode can dominate that part in a cell.", "known_error": "These weren't themselves checked against measurements. In 356 oxide cells both constants were a median 2% above those of a method in VASP, whose static constant erred by about 25% against measured oxides. That one was 1.6 to 1.8 times too high for five of nine films with much La or Zr, and only 0.4 to 0.6 of the four highest measured constants, those of Nb₂O₅, SrTa₂O₆, LaLuO₃ and a bismuth borate.", "electronic_dielectric_constant": 3.77, "static_dielectric_constant": 14.3, "mean_born_charges_e": {"Ba": 2.98, "Ga": 3.18, "O": -2.22, "Ta": 5.41}}, "run_times": ["r²SCAN+rVV10 relaxation, perturbation theory with a field and Allen–Feldman sums in our DFT code (102 atoms): 627 s on 16 vCPUs (AMD EPYC)."]}